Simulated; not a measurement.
{"material": "amorphous SiO₂/largely crystalline HfO₂ with an oxide layer of 50% Ca and 50% Po", "family": "dipole layers between amorphous silica and largely crystalline hafnia", "design": {"dopant": "Ca", "codopant": "Po", "share": 50}, "added_cations_1e14_per_cm2": {"Ca": 3.63, "Po": 3.63}, "method": "Learned potentials made this structure. NEP89 quenched the two films, and PET-MAD relaxed them, and then, with every mass set to 25 u, melted the middle of the stack at 5000 K, held it at 3200 K for 4.5 ps, cooled it to 1400 K in 9 ps and then to 100 K, and relaxed it. r²SCAN at 500 eV (PAW, Γ point, dipole correction) then relaxed it for up to 12 steps, towards 0.12 eV/Å. Atoms tagged 0 stayed where the potentials put them, and those tagged 2 moved as one body. The undoped stacks' and crystalline oxides' values were calculated beforehand in the DFT code, with the same PAW files. A threshold shift is the vacuum step of a blank, which is the same stack with a layer of HfO₂, less this stack's.", "check_against_measurements": "This method missed its check: for six elements, differences between mean shifts were 0.32 V off, where 0.25 was allowed and predicting no change gives 0.44. That supports a large change's direction, and not its size. The other quantities are unchecked. No measured shift was compared for Ca. No measured shift was compared for Po.", "limits": "There is no silicon channel, gate metal or fixed charge, and the layer was put at the interface by hand. The potentials have no explicit long-range electrostatics. PET-MAD's energies favour large dipoles more than r²SCAN's do, so it probably exaggerates differences between layers. The slab's free faces can set its gap. The melt's height is fixed by an assumed volume for each oxide, which the added thickness mostly repeats.", "note": "This is one small glass. Its step scatters from glass to glass by 0.6 to 1.2 V, depending on the layer, so only the mean of many is a prediction. A state's shares are as the DFT code divides it among the atoms, and another division would give other shares.", "zero_of_the_shifts": "The blank only adds HfO₂ to HfO₂, which should shift nothing, yet its vacuum step lies 0.26 ± 0.05 V from that of the stack with no layer, for an unknown cause. So the zero of these shifts is unsure by about that much, and those from the blank were mostly more negative than the measured ones.", "threshold_shift_of_all_cells_V": {"mean": -0.968, "standard_error": 0.074, "cells": 127, "mean_from_the_stack_with_no_layer": -0.707}, "r2SCAN": {"vacuum_step_hafnia_less_silica_eV": -2.244, "slab_gap_eV": 2.611, "highest_filled_state_shares": {"O": 0.94, "Si": 0.04, "Hf": 0.0, "Ca": 0.02, "Po": 0.0}, "lowest_empty_state_shares": {"O": 0.49, "Si": 0.02, "Hf": 0.05, "Ca": 0.0, "Po": 0.44}, "threshold_shift_V": 0.548, "largest_force_left_eV_per_angstrom": 0.182, "dopants": {"Ca": {"effective_coordination_number": 4.05, "oxygen_bond_angstrom": 2.267, "share_of_its_oxygens_on_Si": 0.5, "share_of_its_oxygens_on_Hf": 0.44}, "Po": {"effective_coordination_number": 3.48, "oxygen_bond_angstrom": 2.076, "share_of_its_oxygens_on_Si": 0.47, "share_of_its_oxygens_on_Hf": 0.4}}, "Si_O_Si_bridges": 41, "oxygens_on_one_Si": 14, "O_O_bonds": 0}, "structure_from_the_learned_potentials": {"cell_angstrom": [10.5, 10.5, 29.0], "elements": "O O O O O Si Si O O O O O O O Si O O Si O O O Si Si Si Si O O Si O O O Si O Si O O O O O O O Si O O O Si O Si O O Si Si O O Si O Si O O Si Si O O O Si O Si O O Si O Si O O O O Hf Hf O Hf Hf O O O O O O O O Hf O O Hf Hf O Hf O Hf Hf O O O Hf O Hf Hf O Hf O Hf O O O O Hf O Hf Hf O Hf O Hf O Hf O O O O O O O O O O O O O O O Hf Hf Hf O O Ca Ca Ca O Po Po O O O Po O O Ca Po O O O O O O", "tags": "00010000110000011110000101110100111110010010011010111110110100111001111021121221221111122221212221111121122211212212122211121112221211222121211211111111111111111111", "positions_angstrom": [[8.595, 2.858, 5.126], [7.49, 2.323, 7.437], [4.572, 2.184, 7.721], [3.68, 6.669, 12.26], [8.938, 7.068, 8.378], [7.246, 3.088, 6.028], [4.482, 1.883, 6.132], [7.182, 4.684, 6.31], [1.143, 1.003, 12.138], [4.694, 0.112, 9.417], [0.291, 10.341, 7.791], [3.583, 8.041, 5.674], [9.866, 8.601, 6.085], [5.073, 6.066, 6.239], [10.054, 2.414, 5.729], [8.193, 5.8, 10.568], [1.085, 5.786, 9.55], [4.895, 1.728, 9.273], [4.563, 4.208, 12.053], [5.875, 2.416, 5.448], [7.478, 7.368, 6.276], [3.532, 6.531, 6.279], [8.811, 2.454, 8.359], [2.912, 9.09, 14.897], [6.568, 6.095, 6.813], [8.537, 4.124, 8.861], [2.409, 9.754, 10.612], [6.972, 5.684, 14.518], [2.935, 6.519, 7.799], [3.533, 4.843, 9.747], [10.207, 0.818, 5.391], [3.209, 9.513, 6.262], [8.042, 2.605, 12.356], [8.079, 1.199, 13.008], [7.282, 9.611, 15.921], [3.24, 2.062, 13.903], [9.087, 1.199, 9.32], [2.65, 5.409, 5.465], [6.499, 6.269, 8.434], [6.273, 2.26, 9.795], [4.184, 0.282, 5.887], [2.167, 3.931, 6.006], [6.272, 4.238, 18.353], [8.343, 9.506, 7.903], [10.048, 2.59, 7.339], [8.113, 5.747, 8.948], [6.575, 0.725, 13.597], [9.527, 10.202, 8.801], [1.981, 3.832, 11.649], [0.786, 3.398, 5.302], [3.405, 3.72, 10.909], [1.714, 10.001, 12.071], [8.591, 7.91, 12.09], [4.188, 8.066, 10.008], [7.655, 6.655, 11.816], [2.064, 4.099, 7.64], [3.567, 9.473, 9.443], [2.494, 9.631, 13.452], [1.741, 9.798, 5.667], [4.122, 5.338, 13.185], [8.673, 8.107, 7.109], [3.147, 9.31, 7.864], [9.766, 9.254, 10.053], [2.31, 9.83, 16.212], [4.706, 7.752, 11.501], [3.262, 2.797, 5.601], [2.335, 5.307, 8.711], [6.132, 6.979, 11.443], [4.886, 9.079, 12.371], [9.447, 9.208, 11.627], [0.438, 8.962, 12.221], [0.245, 10.005, 6.201], [3.981, 2.784, 23.807], [2.826, 4.899, 14.023], [1.022, 1.759, 15.506], [1.539, 2.783, 23.868], [9.178, 0.826, 19.815], [2.688, 4.532, 23.442], [9.188, 8.032, 21.853], [9.632, 1.231, 16.057], [0.1, 6.282, 22.343], [9.229, 9.787, 23.803], [7.71, 1.774, 16.668], [4.525, 9.446, 15.176], [7.413, 4.469, 15.443], [7.92, 2.371, 19.508], [4.696, 1.311, 17.9], [9.228, 2.787, 23.806], [6.787, 2.784, 23.86], [2.687, 1.032, 23.441], [6.468, 1.035, 22.042], [0.471, 6.575, 20.287], [7.934, 4.534, 23.434], [4.407, 4.66, 19.336], [1.539, 9.781, 23.866], [0.102, 2.784, 22.337], [9.191, 1.041, 21.849], [7.883, 3.646, 17.15], [0.854, 2.99, 18.45], [2.811, 9.752, 19.319], [2.934, 3.286, 19.303], [9.177, 1.124, 14.184], [2.688, 8.031, 23.443], [5.346, 3.01, 20.284], [6.786, 8.216, 19.762], [5.35, 6.285, 22.333], [6.464, 4.535, 22.043], [7.935, 8.033, 23.435], [7.664, 5.599, 13.032], [7.355, 4.167, 20.057], [3.94, 1.035, 21.855], [5.781, 8.078, 18.023], [6.788, 6.285, 23.859], [3.981, 9.787, 23.813], [8.578, 8.165, 16.495], [3.939, 8.038, 21.856], [1.988, 8.057, 20.105], [7.937, 1.035, 23.433], [1.216, 1.033, 22.051], [0.103, 9.782, 22.336], [2.104, 1.353, 18.104], [10.218, 6.279, 18.467], [5.488, 9.625, 20.255], [5.35, 2.784, 22.334], [8.432, 7.546, 18.366], [1.07, 4.923, 18.009], [0.078, 2.616, 20.201], [1.214, 4.535, 22.056], [1.541, 6.282, 23.874], [3.984, 6.285, 23.81], [0.266, 9.791, 20.143], [6.789, 9.785, 23.861], [7.908, 9.895, 19.35], [9.844, 3.21, 16.938], [9.186, 4.54, 21.851], [3.937, 4.538, 21.853], [9.229, 6.284, 23.814], [10.209, 1.031, 18.122], [1.216, 8.029, 22.054], [3.672, 1.295, 19.478], [5.35, 9.785, 22.337], [1.12, 10.005, 17.914], [5.975, 6.125, 20.224], [6.466, 8.035, 22.044], [6.803, 3.761, 11.17], [6.51, 0.216, 17.724], [1.29, 6.143, 11.632], [1.2, 7.953, 18.236], [1.245, 5.882, 15.254], [6.269, 9.276, 14.039], [7.381, 7.083, 15.204], [2.652, 7.486, 15.094], [8.534, 10.441, 12.038], [3.922, 7.382, 17.551], [3.702, 2.286, 10.279], [5.368, 5.698, 14.152], [3.31, 1.451, 16.041], [1.427, 2.577, 13.459], [8.768, 4.872, 18.811], [4.226, 5.422, 17.384], [0.23, 6.083, 13.629], [3.383, 6.689, 19.479], [9.991, 9.66, 16.529], [10.065, 6.748, 16.387]]}, "structure_after_r2SCAN": {"cell_angstrom": [10.5, 10.5, 29.0], "elements": "O O O O O Si Si O O O O O O O Si O O Si O O O Si Si Si Si O O Si O O O Si O Si O O O O O O O Si O O O Si O Si O O Si Si O O Si O Si O O Si Si O O O Si O Si O O Si O Si O O O O Hf Hf O Hf Hf O O O O O O O O Hf O O Hf Hf O Hf O Hf Hf O O O Hf O Hf Hf O Hf O Hf O O O O Hf O Hf Hf O Hf O Hf O Hf O O O O O O O O O O O O O O O Hf Hf Hf O O Ca Ca Ca O Po Po O O O Po O O Ca Po O O O O O O", "tags": "00010000110000011110000101110100111110010010011010111110110100111001111021121221221111122221212221111121122211212212122211121112221211222121211211111111111111111111", "positions_angstrom": [[8.595, 2.858, 5.126], [7.49, 2.323, 7.437], [4.572, 2.184, 7.721], [3.927, 6.872, 12.238], [8.938, 7.068, 8.378], [7.246, 3.088, 6.028], [4.482, 1.883, 6.132], [7.182, 4.684, 6.31], [1.257, 1.038, 12.067], [4.806, 0.199, 9.371], [0.291, 10.341, 7.791], [3.583, 8.041, 5.674], [9.866, 8.601, 6.085], [5.073, 6.066, 6.239], [10.054, 2.414, 5.729], [8.065, 5.727, 10.541], [1.11, 5.792, 9.583], [4.962, 1.821, 9.272], [4.751, 4.395, 12.062], [5.875, 2.416, 5.448], [7.478, 7.368, 6.276], [3.532, 6.531, 6.279], [8.811, 2.454, 8.359], [3.149, 9.444, 14.934], [6.568, 6.095, 6.813], [8.577, 4.13, 8.829], [2.606, 9.803, 10.583], [7.194, 5.955, 14.511], [2.935, 6.519, 7.799], [3.576, 4.916, 9.74], [10.207, 0.818, 5.391], [3.209, 9.513, 6.262], [8.651, 2.421, 11.96], [8.507, 1.22, 12.933], [7.55, 9.919, 15.732], [3.327, 2.146, 13.799], [9.066, 1.186, 9.309], [2.65, 5.409, 5.465], [6.499, 6.269, 8.434], [6.324, 2.406, 9.797], [4.184, 0.282, 5.887], [2.167, 3.931, 6.006], [6.407, 4.798, 18.328], [8.343, 9.506, 7.903], [10.048, 2.59, 7.339], [8.096, 5.725, 8.919], [6.919, 0.995, 13.442], [9.527, 10.202, 8.801], [2.168, 3.984, 11.741], [0.786, 3.398, 5.302], [3.576, 3.85, 10.946], [1.933, 10.082, 12.031], [9.075, 7.662, 11.972], [4.455, 8.176, 9.976], [7.855, 6.662, 11.809], [2.064, 4.099, 7.64], [3.721, 9.526, 9.384], [2.657, 9.811, 13.461], [1.741, 9.798, 5.667], [4.357, 5.566, 13.191], [8.673, 8.107, 7.109], [3.147, 9.31, 7.864], [9.846, 9.318, 10.08], [2.534, 10.251, 16.204], [4.937, 7.985, 11.502], [3.262, 2.797, 5.601], [2.335, 5.307, 8.711], [6.448, 7.385, 11.634], [4.997, 9.354, 12.326], [9.733, 9.09, 11.651], [0.76, 8.916, 12.153], [0.245, 10.005, 6.201], [4.166, 3.332, 23.79], [3.12, 5.135, 14.108], [1.237, 2.37, 15.635], [1.724, 3.331, 23.85], [9.295, 1.427, 19.778], [2.873, 5.08, 23.424], [9.374, 8.58, 21.836], [9.866, 1.7, 16.071], [0.285, 6.83, 22.326], [9.414, 10.336, 23.786], [7.938, 2.129, 16.651], [4.764, 9.847, 15.127], [7.538, 4.799, 15.54], [8.132, 2.985, 19.381], [4.947, 1.7, 17.851], [9.414, 3.335, 23.788], [6.972, 3.333, 23.843], [2.872, 1.58, 23.424], [6.653, 1.583, 22.025], [0.647, 7.085, 20.274], [8.119, 5.082, 23.417], [4.523, 5.116, 19.282], [1.724, 10.329, 23.849], [0.287, 3.332, 22.32], [9.376, 1.589, 21.832], [8.04, 3.996, 17.263], [1.1, 3.406, 18.423], [3.088, 10.131, 19.283], [3.183, 3.669, 19.236], [9.528, 1.401, 14.17], [2.873, 8.579, 23.426], [5.598, 3.588, 20.284], [6.965, 8.772, 19.727], [5.535, 6.833, 22.316], [6.649, 5.083, 22.026], [8.12, 8.582, 23.418], [7.83, 5.595, 13.024], [7.476, 4.815, 20.038], [4.126, 1.583, 21.838], [5.946, 8.597, 18.017], [6.973, 6.833, 23.841], [4.166, 10.335, 23.795], [8.906, 8.551, 16.337], [4.124, 8.586, 21.839], [2.203, 8.514, 20.13], [8.123, 1.583, 23.415], [1.401, 1.582, 22.034], [0.288, 10.33, 22.319], [2.339, 1.713, 18.148], [10.432, 6.737, 18.434], [5.65, 10.206, 20.225], [5.535, 3.332, 22.317], [8.674, 8.098, 18.222], [1.289, 5.36, 18.048], [0.282, 3.132, 20.17], [1.399, 5.083, 22.038], [1.726, 6.83, 23.856], [4.169, 6.833, 23.792], [0.518, 10.292, 20.104], [6.974, 10.333, 23.844], [8.085, 10.446, 19.311], [9.996, 3.681, 16.999], [9.371, 5.088, 21.833], [4.122, 5.086, 21.836], [9.414, 6.832, 23.797], [10.413, 1.499, 18.129], [1.401, 8.577, 22.037], [3.953, 1.606, 19.442], [5.535, 10.333, 22.32], [1.288, 10.436, 17.964], [6.282, 6.701, 20.22], [6.651, 8.584, 22.027], [7.04, 3.639, 11.339], [6.683, 0.495, 17.484], [1.429, 6.328, 11.605], [1.475, 8.378, 18.225], [1.591, 6.125, 15.323], [6.453, 9.572, 13.917], [7.733, 7.392, 15.006], [2.938, 7.839, 15.251], [8.82, 10.175, 12.39], [4.058, 7.886, 17.602], [3.818, 2.386, 10.348], [5.595, 6.013, 14.138], [3.463, 1.893, 16.024], [1.527, 2.662, 13.333], [8.909, 5.447, 18.783], [4.284, 5.931, 17.355], [0.571, 6.208, 13.706], [3.61, 7.136, 19.544], [10.233, 10.13, 16.517], [10.417, 7.158, 16.345]]}, "run_times": ["melt and quench of 2 cells with the learned potential PET-MAD, 64 runs (164 atoms): 1,978 to 8,835 s each on 4 vCPUs (AMD EPYC, Intel Xeon).", "r²SCAN relaxation, 127 runs (164 atoms): 495 to 2,556 s each on 16 vCPUs (AMD EPYC, Intel Xeon).", "HSE06 single point, 4 runs (164 atoms): 1,406 to 2,789 s each on 16 vCPUs (Intel Xeon)."]}